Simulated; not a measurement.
{"material": "amorphous Hf₆₂Ta₃₈ oxide", "nominal_atomic_percent": {"Hf": 19.44, "O": 68.65, "Ta": 11.91}, "how_its_cells_were_made": "The learned potential PET-MAD-S 1.6 cooled 6 melts of about 100 atoms (starting temperature 4400 to 4500 K) at 97 to 99 K/ps, with its pressure corrected to DFT's, to 45% of their starting temperature, and then to 300 K in a few ps. VASP, in r²SCAN+rVV10 without spin, then relaxed each glass's atoms and volume at 0 K. Springs kept the hot anions from pairing. So fast a quench leaves more disorder than a real glass has, and the composition may really crystallise or unmix.", "cell": "Number 4 of 6. One cell's values scatter about the glass's.", "atoms_in_the_cell": {"Hf": 19, "O": 68, "Ta": 12}, "structure": {"method": "A learned potential's quench, last relaxed in r²SCAN+rVV10 by our DFT code.", "cubic_cell_side_angstrom": 10.672, "positions_angstrom": {"Hf": [[6.03, 7.63, 7.62], [9.33, 7.64, 9.66], [0.81, 5.49, 3.39], [9.76, 0.01, 9.46], [2.19, 0.63, 4.1], [7.59, 10.3, 1.24], [3.11, 8.32, 4.86], [3.89, 10.28, 7.53], [6.85, 1.54, 4.06], [7.05, 8.87, 4.14], [5.78, 3.96, 6.09], [2.71, 7.25, 8.14], [4.3, 6.03, 0.13], [2.45, 4.1, 5.76], [2.07, 8.77, 0.19], [7.54, 4.94, 8.8], [4.29, 4.34, 3.1], [6.87, 3.28, 0.7], [8.23, 6.24, 5.53]], "O": [[0.66, 5.37, 1.43], [8.23, 9.4, 10.32], [9.91, 6.77, 6.46], [5.94, 9.64, 7.81], [2.08, 5.71, 7.01], [3.17, 4.76, 1.28], [9.43, 5.67, 9.08], [1.14, 3.56, 7.39], [10.22, 3.6, 3.35], [8.65, 6.95, 0.81], [2.88, 9.22, 8.93], [7.1, 10.55, 5.43], [1.89, 2.04, 5.49], [3.23, 9.67, 3.23], [0.23, 9.14, 10.13], [0.36, 0.69, 3.04], [6.17, 10.55, 3.17], [9.08, 4.44, 7.0], [10.18, 7.02, 3.67], [7.76, 4.53, 2.04], [6.7, 5.68, 6.84], [8.83, 1.82, 4.08], [1.77, 8.22, 6.51], [3.95, 3.34, 6.84], [8.7, 9.56, 2.82], [7.81, 4.36, 4.83], [0.28, 4.68, 5.37], [4.38, 5.06, 5.05], [8.18, 0.85, 8.47], [4.17, 8.07, 6.7], [0.2, 1.67, 9.15], [1.16, 9.47, 4.55], [8.09, 3.38, 9.89], [9.43, 0.69, 0.74], [3.37, 10.43, 5.66], [5.93, 3.72, 8.18], [5.3, 5.87, 2.13], [4.02, 7.93, 1.05], [9.44, 9.0, 5.2], [6.57, 8.44, 1.82], [0.92, 4.68, 9.44], [0.42, 2.75, 1.1], [5.09, 8.32, 3.92], [7.12, 7.9, 5.91], [3.15, 10.39, 0.83], [3.22, 1.64, 2.7], [2.82, 2.4, 10.52], [5.11, 2.97, 1.77], [6.34, 5.27, 10.59], [3.65, 4.5, 9.45], [5.35, 2.17, 10.17], [10.01, 1.97, 6.37], [9.27, 9.01, 8.05], [7.65, 1.76, 1.96], [4.67, 6.85, 8.9], [2.36, 4.11, 3.72], [0.91, 8.63, 1.9], [0.53, 7.24, 8.41], [7.44, 7.1, 8.92], [7.63, 6.86, 3.64], [0.53, 10.45, 7.32], [7.08, 2.26, 6.11], [5.43, 2.92, 4.26], [2.42, 6.89, 10.2], [2.83, 1.35, 8.14], [5.54, 0.03, 0.87], [2.26, 6.78, 3.97], [5.19, 1.24, 7.69]], "Ta": [[6.92, 0.62, 7.21], [0.13, 5.32, 7.7], [7.25, 6.3, 1.84], [1.55, 4.11, 0.36], [4.72, 9.3, 2.1], [0.96, 1.65, 7.46], [10.47, 8.85, 3.35], [9.46, 3.34, 5.23], [10.58, 8.69, 6.68], [4.19, 2.86, 8.76], [4.02, 1.48, 0.96], [9.87, 1.91, 2.27]]}}, "density": {"method": "The volume that VASP's r²SCAN+rVV10 gave after the learned potential's quench.", "known_error": "It was 4% from the measured density (root mean square) in 45 oxide glasses and dense films.", "g_per_cm3": 9.09}, "thermal_conductivity": {"method": "Calculated by the harmonic theory of Allen and Feldman, in r²SCAN+rVV10 without spin, by our plane-wave PAW DFT code. That relaxed the cell's atoms again at its volume, to 0.003 eV/Å, and found its force constants by perturbation theory, at 500 eV and Γ. They were interpolated to 4×4×4 wavevectors, with the long-ranged forces of the Born charges. A mode's diffusivity sums its couplings to the others by the heat flux, and we gave that sum's delta function a Gaussian's standard deviation of 1.1 meV, which is four spacings of the lower half of the modes. The modes have Bose–Einstein statistics, and the structure is frozen at every temperature. Anharmonicity, the long free paths of sound waves, any electrons' heat and a film's interfaces are left out.", "known_error": "It usually reads low, and it failed its check on films. For about 55 bulk oxide glasses at room temperature, it gave a median 0.8 of the measured value, and 0.65 to 1.1 for eight in ten. About a quarter of those were measured as diffusivities, which we multiplied by our own heat capacities. For 19 oxide and nitride films the median was 0.8 too, but that range was 0.5 to 1.6, and it predicted the changes between one laboratory's films no better than assuming none. In–Zn and In–Ga–Zn oxides read 0.45 to 0.75, and no oxide of Hf or Zr could be checked. Other temperatures are nearly unchecked, and the cold values can be much lower still, as Si₃N₄'s was at 100 K.", "at_300_k_w_per_m_k": 0.862, "along_x_y_and_z_at_300_k_w_per_m_k": [0.808, 0.883, 0.893], "by_temperature_w_per_m_k": {"100 K": 0.424, "150 K": 0.582, "200 K": 0.704, "250 K": 0.795, "300 K": 0.862, "400 K": 0.948, "500 K": 0.997, "600 K": 1.03}}, "dielectric_response": {"method": "Perturbation theory in r²SCAN+rVV10 by our DFT code, on a shifted 2×2×2 mesh, with the ions' part from the harmonic modes at Γ. One soft mode can dominate that part in a cell.", "known_error": "These weren't themselves checked against measurements. In 356 oxide cells both constants were a median 2% above those of a method in VASP, whose static constant erred by about 25% against measured oxides. That one was 1.6 to 1.8 times too high for five of nine films with much La or Zr, and only 0.4 to 0.6 of the four highest measured constants, those of Nb₂O₅, SrTa₂O₆, LaLuO₃ and a bismuth borate.", "electronic_dielectric_constant": 4.55, "static_dielectric_constant": 20.4, "mean_born_charges_e": {"Hf": 5.15, "O": -2.5, "Ta": 6.05}}, "run_times": ["r²SCAN+rVV10 relaxation, perturbation theory with a field and Allen–Feldman sums in our DFT code (99 atoms): 750 s on 16 vCPUs (AMD EPYC)."]}